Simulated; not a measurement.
{"formula": "Y6Fe23", "space_group": "Fm-3m", "property": "magnetic moments under pressure", "method": {"name": "r²SCAN, from cells of slightly less and more volume with the shape and atoms relaxed, at 0 K", "program": "dft", "known_error": "In our tests of r²SCAN on three strongly magnetic metals, the net moment's fall with pressure was within 12% of the measured one in two of them, but three times too small in YFe₂, and in 29 crystals whose d ln m/d ln V was 1 or more, another meta-GGA found no magnetic order in half, and typically differed by a factor of two in the rest."}, "notes": ["The remaining notes are on the crystal's structure and ground state.", "r²SCAN can give a metal moments that are too large, or that the real one lacks, and can choose the wrong order."], "structure": {"cell": {"a": 12.107}, "sites": [["Y", "24e", 0.2899, 0, 0], ["Fe", "4a", 0, 0, 0], ["Fe", "24d", 0, 0.25, 0.25], ["Fe", "32f", 0.1229, 0.1229, 0.1229], ["Fe", "32f", 0.3237, 0.3237, 0.3237]], "relaxed_in": "r²SCAN", "starting_structure": "a measured one from the Crystallography Open Database"}, "values": {"log_moment_slope_with_log_volume": 0.58, "hydrostatic_bulk_modulus_GPa": 117}, "ground_state": {"method": "r²SCAN", "program": "dft", "energy_above_hull_meV_per_atom": 0, "magnetic_order": "ferromagnetic"}, "notes_on_the_results": {"notes": ["With 2% less and more volume (steps of 0.02 in ln V), and the shape and atoms relaxed, in the same magnetic order, the pressure changes by +2.45 and −2.25 GPa, which is a bulk modulus of 117 GPa.", "The integral of the spin density's size, which is 2.51 μB per atom, changes by −1.17% when squeezed and by +1.14% when stretched, so d ln m/d ln V is 0.58. The net moment changes by −0.225 and +0.220 μB per formula unit."]}, "run_times": {"this_property": ["r²SCAN relaxation in a fixed cell, 3 runs (29 atoms, 6×6×6 k-mesh, spin-polarised): from 65 s (2 steps) to 78 s (3 steps) on 16 vCPUs (AMD EPYC), summing to 3.6 min."]}}